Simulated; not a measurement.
{"formula": "AgBi2CuO2S2", "space_group": "P-4m2", "property": "refractive index and optical absorption", "method": {"name": "r²SCAN with spin–orbit coupling, by independent particles, with the shift that would give HSE06's gap without the coupling, and without excitons, local fields or phonons", "program": "dft", "known_error": "In our tests it missed 15 measured gaps of compounds of Tl, Pb or Bi by 0.4 eV on average, mostly too low, and eight refractive indices were 4% too high."}, "notes": ["Each transition is smeared by 0.1 eV, which limits how well an onset is placed.", "The remaining notes are on the crystal's structure and ground state.", "r²SCAN binds monovalent Cu in oxides too weakly against divalent Cu and the metal, by about 0.1 eV for each Cu atom in our test against measurement. So it makes Cu₂O unstable against CuO and Cu, though the real one is stable.", "The ground state's two gaps alone don't show whether spin–orbit coupling has inverted the bands.", "r²SCAN puts Cu's and Ag's filled d levels too high, so such a compound's gap is typically 0.6 to 1.1 eV too narrow, and can close.", "With spin–orbit coupling a gap in r²SCAN is usually too narrow, unless the bands are inverted, so it needn't be nearer the real one than the gap without."], "caution": "Some of these results are doubtful; see the notes after them.", "values": {"refractive_index_at_long_wavelengths": 3.16, "electronic_permittivity": 10.0, "refractive_index_at_589_nm": 4.01, "refractive_index_at_589_nm_by_polarisation": {"across c": 4.07, "along c": 3.88}, "birefringence_at_long_wavelengths": 0.128, "birefringence_at_589_nm": 0.189, "abbe_number": null, "onset_of_direct_absorption_at_1_per_μm_eV": 1.44, "onset_above_band_gap_eV": 0.32, "onset_of_direct_absorption_at_10_per_μm_eV": 2.09, "direct_absorption_at_589_nm_per_μm": 11, "efficiency_of_an_ideal_solar_cell_0.5_μm_thick_by_direct_absorption_percent": 23.2}, "structure": {"cell": {"a": 3.895, "c": 8.968}, "sites": [["Ag", "1a", 0, 0, 0], ["Bi", "2g", 0, 0.5, 0.3595], ["Cu", "1b", 0.5, 0.5, 0], ["O", "1c", 0.5, 0.5, 0.5], ["O", "1d", 0, 0, 0.5], ["S", "2g", 0, 0.5, 0.8153]], "relaxed_in": "r²SCAN", "starting_structure": "a calculated one from the Open Quantum Materials Database"}, "ground_state": {"method": "r²SCAN", "program": "dft", "energy_above_hull_meV_per_atom": 38, "magnetic_order": "none"}, "notes_on_the_results": {"notes": ["Every transition is moved up by 0.67 eV, which without the coupling would make the least direct gap 1.66 eV, as in HSE06. The coupling narrows r²SCAN's least direct gap by 0.28 eV, to 0.71 eV, which the shift makes 1.38 eV. It narrows r²SCAN's band gap by 0.28 eV, and the same change turns the 1.40 eV in HSE06 into 1.12 eV.", "The absorption at 589 nm is rough: near that height above the edge, a sum on this k-mesh without the coupling is up to 30% off the converged absorption. The absorption that is given below without the coupling is the converged one.", "Some polarisation reaches 1 per μm at 1.42 eV, and at 1.56 eV all of them do, a spread of 0.15 eV. By axis, it is first reached at 1.42 eV across c and 1.56 eV along c.", "Up to 8 eV, the mean ε₂, smoothed by 0.1 eV, has peaks of 8.3 at 3.2 eV, 13 at 5.1 eV and 9.4 at 6.5 eV.", "Light of 589 nm lies above the direct gap, so the index there is the real part of a complex one, which we haven't tested and which can change fast with the wavelength. The mean index doesn't rise from 656 nm to 486, where it is 3.72 and 3.49, so it has no Abbe number.", "Sunlight (AM1.5G) offers 43.8 mA/cm² above the band gap of 1.12 eV, of which a film 500 nm thick on a mirror, with no reflection at its front, absorbs 30.9 by direct transitions. With only the radiative loss of a perfect absorber with that gap, a film's efficiency would be 23.2%.", "Without the coupling, by the same functional and shift, absorption would reach 1 per μm at 1.73 eV, which is 0.33 eV above its band gap of 1.40 eV; the spread between polarisations would be 0.57 eV; at 589 nm the absorption would be 3.3 per μm and the index 3.36; a film's efficiency would be 21.1%."]}, "run_times": {"this_property": ["r²SCAN single point, 2 runs (8 atoms): 6 s (64 k-points) and 10 s (294 k-points) on 4 vCPUs (AMD EPYC).", "HSE06 single point with band energies (8 atoms, 147 k-points, bands at 4 k-points): 46 s on 16 vCPUs (AMD EPYC).", "r²SCAN+SOC single point with band energies (8 atoms, 100 k-points, with a search for the band edges over many further k-points): 11 s on 16 vCPUs (AMD EPYC).", "r²SCAN+SOC ground state and band symmetries (8 atoms, 256 k-points): 37 s on 16 vCPUs (AMD EPYC).", "r²SCAN+SOC single point with independent-particle optics (8 atoms, 324 k-points, 20,736-point k-mesh for the optics, 56 empty bands): 21 min on 32 vCPUs (AMD EPYC).", "r²SCAN single point with independent-particle optics (8 atoms, 324 k-points, 20,736-point k-mesh for the optics, 28 empty bands): 6.2 min on 16 vCPUs (AMD EPYC).", "r²SCAN single point with independent-particle optics (8 atoms, 256 k-points, 28 empty bands, k·p interpolation between the k-points): 3.3 min on 4 vCPUs (AMD EPYC).", "Together these used 13 vCPU-hours."]}}